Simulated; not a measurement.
{"formula": "BaCuBi2", "space_group": "Cmcm", "property": "relaxed structure and formation energy", "method": {"name": "r²SCAN+rVV10", "program": "dft"}, "notes": ["A learned potential took the relaxation's first steps, and DFT finished it. No distortion of lower symmetry was looked for, except any that an order of spins or orbitals brings, so the crystal may be unstable against one.", "The values with spin–orbit coupling rest on a further run, with no atom moved. All the others leave it out.", "The hull is built from a list of measured and predicted phases of these elements, in the same method. Most of those were relaxed by a learned potential and then loosely by DFT, which in a few left the potential's cell as it was.", "In our tests the cohesive energies of 22 transition metals missed by 0.4 eV per atom on average, and a compound carries its elements' errors in proportion.", "Without spin–orbit coupling, which lowers free atoms of Tl, Pb, Bi and Po, the cohesive energy is too high.", "The states at the Fermi level are averaged over about 0.1 eV.", "A label such as Bi1 counts that element's sites, in the structure's order.", "The formation energy is relative to bcc Ba, fcc Cu and rhombohedral Bi.", "Our list of phases has no other structure of this formula, so none was compared."], "values": {"formation_energy_eV_per_atom": -0.539, "energy_above_hull_meV_per_atom": 73, "cohesive_energy_eV_per_atom": 3.4, "band_gap_eV": 0.0, "states_at_fermi_level_per_eV_per_atom": 0.34, "unenhanced_sommerfeld_coefficient_mJ_per_K2_per_mol_of_atoms": 0.8, "density_g_per_cm3": 8.6, "volume_Å3_per_atom": 29.88, "magnetic_order": "none", "formation_energy_with_spin_orbit_eV_per_atom": -0.53, "band_gap_with_spin_orbit_eV": 0.0, "states_at_fermi_level_with_spin_orbit_per_eV_per_atom": 0.36, "dimensions_of_bonding": 3, "is_polar": false, "nearest_neighbours_Å": {"Cu–Bi": 2.69, "Ba–Bi": 3.63}, "neighbours": {"Ba": "10 Bi at 3.63 to 3.80 Å and 5 Cu (4 at 3.87 and 1 at 3.95 Å)", "Cu": "5 Bi (1 at 2.69, 2 at 2.75 and 2 at 2.86 Å) and 5 Ba (4 at 3.87 and 1 at 3.95 Å)", "Bi1": "1 Cu at 2.69 Å, 2 Bi at 3.05 Å and 6 Ba (2 at 3.70 and 4 at 3.76 Å)", "Bi2": "4 Cu (2 at 2.75 and 2 at 2.86 Å), 4 Bi at 3.57 Å and 4 Ba (2 at 3.63 and 2 at 3.80 Å)"}, "lowest_mixture_of_other_formulas": [{"formula": "BaBi2", "space_group": "P2_1/m", "share_of_atoms": 0.75, "formation_energy_eV_per_atom": -0.817, "structure_is_by_analogy": true}, {"formula": "Cu", "share_of_atoms": 0.25}], "energy_above_that_mixture_meV_per_atom": 73}, "structure": {"cell": {"a": 4.882, "b": 18.833, "c": 5.2}, "sites": [["Ba", "4c", 0, 0.1051, 0.25], ["Cu", "4c", 0, 0.3148, 0.25], ["Bi", "4c", 0, 0.4574, 0.25], ["Bi", "4c", 0, 0.7479, 0.25]], "relaxed_in": "r²SCAN+rVV10", "before_relaxation": {"source": "a calculated one from the Alexandria database", "space_group": "Cmcm", "cell": {"a": 4.905, "b": 19.327, "c": 5.28}, "sites": [["Ba", "4c", 0, 0.105, 0.25], ["Cu", "4c", 0, 0.3167, 0.25], ["Bi", "4c", 0, 0.458, 0.25], ["Bi", "4c", 0, 0.748, 0.25]]}}, "notes_on_the_results": {"notes": ["The relaxed crystal is itself among the listed phases, one from Alexandria.", "No moments survive from a start with parallel spins."], "on_the_method": {"known_error": "On compounds with a large volume per atom in our tests, it missed measured formation enthalpies by 0.06 eV per atom and volumes by 1.7% on average. Its competing phases and elements may have used any of our builds. Put on one zero, their energies agreed within 0.13 meV per atom in nine of ten, but about one magnetic run in fifty ended in another state."}}, "run_times": {"relaxation_and_ground_state": ["The learned potential PET-MAD, first guess at the structure, which DFT may not use (8 atoms): 20 s on 4 vCPUs (AMD EPYC).", "r²SCAN+rVV10 single point, 2 runs (8 atoms): 10 s (189 k-points, light settings) and 15 s (48 k-points, spin-polarised) on 4 vCPUs (AMD EPYC).", "r²SCAN+rVV10 single point, 2 runs (8 atoms): 8 s (189 k-points, spin-polarised, light settings) and 9 s (400 k-points) on 16 vCPUs (AMD EPYC).", "r²SCAN+rVV10 relaxation (8 atoms, 160 k-points, 6 steps): 14 s on 16 vCPUs (AMD EPYC).", "r²SCAN+rVV10 single point with band energies (8 atoms, 216 k-points, bands at 186 k-points): 10 s on 16 vCPUs (AMD EPYC).", "r²SCAN+rVV10 single point with density of states (8 atoms, 72 k-points, 576-point k-mesh for the density of states): 10 s on 16 vCPUs (AMD EPYC).", "r²SCAN+rVV10+SOC single point with density of states (8 atoms, 72 k-points, 576-point k-mesh for the density of states): 26 s on 16 vCPUs (AMD EPYC).", "Together these used 24 vCPU-minutes."]}}